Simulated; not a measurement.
{"formula": "La2O3", "space_group": "Ia-3", "property": "a dopant's or impurity's charge states, levels and formation energy", "of": {"defect": "interstitial Ar"}, "series": ["Guests between the atoms in La2O3 (Ia-3)", "Ar between the atoms in different crystals"], "results": {"r²SCAN": {"method": {"name": "r²SCAN supercell at one k-point, searched from several starting structures in PBEsol, with more supplied afterwards, corrected for its size, and set against HSE06's band edges, with the energies of the states that are stable or nearly so from a larger supercell of 160 atoms", "program": "VASP 6.6.1 for the supercells and the alignment of the band edges, and our DFT code for the host's permittivities, gap in HSE06 and competing phases, with our own scripts for the search, the relaxations and the size correction", "known_error": "As it's run here, against 10 measured levels of interstitials (all in Si or Ge), this method was 0.08 eV off on average, or 7% of the gap (18% at worst), where guessing mid-gap is 27% off. Any that it didn't find in the gap (2) count as at its edge. That passed our mark. The tests of the method as it's run here weren't blind: the calculation, and our rules for which values count, were refined after results on those cases had been seen, though nothing was fitted to them. Formation energies were checked only for 8 interstitial 3d metals in Si, and were 0.43 eV (16%) from measured ones on average, and mostly too low.", "formation_energies": "They are VASP's, all shifted by under 0.01 eV, which is our DFT code's difference from it on single points at a charge of 0, each with its own elements. That is because VASP's PAW files here are lighter."}, "values": {"host_band_gap_in_HSE06_eV": 4.92, "stable_charges": [2, 0, -1], "transition_levels": [{"charges": "+2/0", "above_valence_band_eV": 0.77, "below_conduction_band_eV": 4.15}, {"charges": "0/-1", "above_valence_band_eV": 4.46, "below_conduction_band_eV": 0.46}], "formation_energy_with_fermi_level_at_valence_band_top_eV": {"+2": 1.27, "+1": 2.53, "0": 2.82, "-1": 7.28, "-2": 12.53}, "formation_energy_with_fermi_level_in_mid_gap_eV": 2.82, "growth_for_these_energies": {"favours_the_defect": "most", "chemical_potentials_from_elements_at_0_K_eV": {"Ar": 0.0}, "in_equilibrium_with": ["elemental Ar"]}, "unpaired_electrons": {"+2": 0, "0": 0, "-1": 1}, "further_charges_may_be_stable": true}, "bader_charges": {"method": "Bader's partition of r²SCAN's density in our DFT code, on VASP's structures and spins, in units of e. They are usually much smaller than formal charges.", "by_the_cell's_charge": {"+2": {"guest": -0.03, "nearest_neighbours": [{"element": "La", "count": 3, "mean_charge": 2.07, "in_the_perfect_crystal": 2.1}, {"element": "O", "count": 5, "mean_charge": -1.14, "in_the_perfect_crystal": -1.4}]}, "0": {"guest": -0.04, "nearest_neighbours": [{"element": "La", "count": 4, "mean_charge": 2.1, "in_the_perfect_crystal": 2.1}, {"element": "O", "count": 6, "mean_charge": -1.39, "in_the_perfect_crystal": -1.4}]}, "−1": {"guest": -0.05, "nearest_neighbours": [{"element": "La", "count": 4, "mean_charge": 2.0, "in_the_perfect_crystal": 2.1}, {"element": "O", "count": 6, "mean_charge": -1.39, "in_the_perfect_crystal": -1.4}]}}}, "second_code": {"method": "Our DFT code repeated the stable states in r²SCAN as single points on VASP's structures and spins, with its own PAW files and its own energies of the elements. It then searched each for a lower electronic state, with the spin free and the atoms held. The structures, the band edges, any change in a larger supercell and any hydrogen-like estimate are taken from the first calculation, so those aren't checked.", "levels_above_valence_band": {"(+2/0)": {"VASP_eV": 0.77, "dft_eV": 0.79, "difference_as_percent_of_the_gap": 0.3}, "(0/−1)": {"VASP_eV": 4.46, "dft_eV": 4.45, "difference_as_percent_of_the_gap": -0.3}}, "formation_energy_from_the_elements_in_mid_gap": {"VASP_eV": 2.82, "dft_eV": 2.82, "difference_as_percent": 0.1}, "search_by_charge": {"+2": "It found no state more than 0.05 eV lower.", "0": "It found no state more than 0.05 eV lower.", "−1": "It found no state more than 0.05 eV lower."}}}, "HSE06": {"method": {"name": "HSE06 supercell at one k-point, with the atoms relaxed from where r²SCAN left them after a search in PBEsol, and also from where the other hybrid did, and from the structures that were supplied afterwards, and corrected for its size, with r²SCAN's changes of energy in a larger supercell of 160 atoms", "program": "Our DFT code, after the semilocal runs in VASP 6.6.1, with our own scripts for the search, the relaxations and the size correction", "known_error": "As it's run here, against 9 measured levels of interstitials (all in Si or Ge), this method was 0.13 eV off on average, or 12% of the gap (28% at worst), where guessing mid-gap is 26% off. Any that it didn't find in the gap (2) count as at its edge. That missed our pass mark, since it lacked over a fifth of the levels. It gave no value for 1 more. The tests of the method as it's run here weren't blind: the calculation, and our rules for which values count, were refined after results on those cases had been seen, though nothing was fitted to them."}, "values": {"host_band_gap_eV": 4.94, "stable_charges": [2, 0, -1], "transition_levels": [{"charges": "+2/0", "above_valence_band_eV": 0.91, "below_conduction_band_eV": 4.04}, {"charges": "0/-1", "above_valence_band_eV": 4.55, "below_conduction_band_eV": 0.4}], "capture_of_a_carrier": {"charge_before": -1, "captures": "hole", "zero_phonon_line_eV": 4.55, "relaxation_energy_eV": 0.95, "mean_phonon_energy_meV": 45, "huang_rhys_factor": 20.8, "classical_barrier_to_nonradiative_capture_eV": 3.43, "emission_peak_if_radiative_eV": 3.6, "emission_width_at_300_K_eV": 0.58}, "further_charges_may_be_stable": true}}, "DD-RSH-CAM": {"method": {"name": "DD-RSH-CAM supercell at one k-point, with the atoms relaxed from where r²SCAN left them after a search in PBEsol, and also from where the other hybrid did, and from the structures that were supplied afterwards, and corrected for its size, with r²SCAN's changes of energy in a larger supercell of 160 atoms", "program": "Our DFT code, after the semilocal runs in VASP 6.6.1, with our own scripts for the search, the relaxations and the size correction", "known_error": "As it's run here, against 9 measured levels of interstitials (all in Si or Ge), this method was 0.23 eV off on average, or 20% of the gap (54% at worst), and mostly too high, where guessing mid-gap is 26% off. Any that it didn't find in the gap (2) count as at its edge. That missed our pass mark, since it lacked over a fifth of the levels. It gave no value for 1 more. The tests of the method as it's run here weren't blind: the calculation, and our rules for which values count, were refined after results on those cases had been seen, though nothing was fitted to them."}, "values": {"host_band_gap_eV": 6.22, "stable_charges": [2, 0, -1], "transition_levels": [{"charges": "+2/0", "above_valence_band_eV": 1.9, "below_conduction_band_eV": 4.32}, {"charges": "0/-1", "above_valence_band_eV": 5.45, "below_conduction_band_eV": 0.76}], "capture_of_a_carrier": {"charge_before": -1, "captures": "hole", "zero_phonon_line_eV": 5.45, "relaxation_energy_eV": 1.0, "mean_phonon_energy_meV": 47, "huang_rhys_factor": 21.1, "classical_barrier_to_nonradiative_capture_eV": 4.97, "emission_peak_if_radiative_eV": 4.45, "emission_width_at_300_K_eV": 0.6}, "further_charges_may_be_stable": true}}}, "agreement": "The functionals r²SCAN, HSE06 and DD-RSH-CAM agree that this defect can turn positive (a donor level) or negative (an acceptor level), and that it is stable at a charge of +2, 0 and −1. A level counts here however deep it is, and needn't dope the crystal. Further charges may be stable in each. Of the levels that can be compared, (+2/0) differs most: r²SCAN, HSE06 and DD-RSH-CAM put it 16%, 18% and 31% of the way up their gaps, and differ by 15% of the gap. These results aren't independent: they share the structures that were supplied, the hybrids otherwise start from r²SCAN's structures and spins, or from each other's, and try no other charge, and r²SCAN takes HSE06's band edges.", "formation_energy_from_the_elements_in_mid_gap": {"about": "The guest comes from its element at 0 K, and any atom that it replaces returns to its own, so no compound limits their chemical potentials. The Fermi level is in the middle of HSE06's gap, and each method has its own lowest charge there. The elements have r²SCAN's structures and magnetic orders in each method, but for weak moments and moves worth under 0.05 eV, and any change that r²SCAN found in a larger supercell is added in each. Unless it's noted otherwise, the r²SCAN and rev-vdW-DF2 values are VASP's, shifted by our DFT code's difference from it on single points in r²SCAN. The HSE06 value comes from the same code and supercells as its levels, with no dispersion forces. The rev-vdW-DF2 value comes from single points in VASP on r²SCAN's structures and spins, at each charge within 0.5 eV of the lowest in r²SCAN. HSE06's and rev-vdW-DF2's formation energies haven't been checked against measurements.", "r²SCAN": {"program": "VASP, shifted towards our DFT code", "charge": 0, "energy_eV": 2.82}, "HSE06": {"program": "our DFT code", "charge": 0, "energy_eV": 3.02, "by_charge_with_fermi_level_at_valence_band_top_eV": {"+2": 1.2, "0": 3.02, "−1": 7.57}}, "rev-vdW-DF2": {"program": "VASP, shifted towards our DFT code", "charge": 0, "energy_eV": 2.6}, "agreement": {"on_the_sign": "they agree", "spread_eV": 0.42, "spread_as_percent_of_the_mean_size": 15}}, "explaining_quantities": {"about": "These are for the first supercell, and the charges that came out stable, except those whose energy is only an estimate. Each functional relaxes from the last one's structure, and stops once it's predicted to gain under 8 meV more (16 in r²SCAN, after its first step), so distances may be a few hundredths of an Å off its own minimum, or still the last one's. One k-point can split bonds that should be equal, by as much as 6% for a soft centre in a narrow gap, and so a splitting of that size doesn't show a real distortion. A guest's move off its site may be false too. Orbitals are Kohn–Sham ones at the supercell's one k-point, which misses the band edges, and count from that functional's own valence-band top with no correction for the cell's charge, so they aren't transition levels. The nearest atoms needn't all be bonded.", "host_band_edges_on_r²SCAN's_structure_with_the_mean_potentials_aligned": {"r²SCAN": {"valence_band_top_eV": 0.0, "conduction_band_bottom_eV": 3.9}, "HSE06": {"valence_band_top_eV": -0.68, "conduction_band_bottom_eV": 4.25}}, "host_static_permittivity_in_r²SCAN_principal_values": [17.3, 17.3, 17.3], "r²SCAN": {"moments_and_shares": "within VASP's atomic spheres", "by_charge": {"+2": {"nearest_atoms_Å": {"O": [2.78, 2.85, 2.99, 3.06, 3.22], "La": [2.82, 2.85, 2.91]}, "largest_move_of_a_host_atom_Å": 2.71, "the_cell's_moment_μB": 0, "highest_filled_orbital": {"eV": -0.1, "percent_on_the_guest": 0}, "lowest_empty_orbital": {"eV": 3.96, "percent_on_the_guest": 1}}, "0": {"nearest_atoms_Å": {"O": [2.76, 2.76, 2.76, 2.76, 2.76, 2.76], "La": [2.78, 2.78, 2.78, 2.79]}, "largest_move_of_a_host_atom_Å": 0.21, "the_cell's_moment_μB": 0, "highest_filled_orbital": {"eV": -0.05, "percent_on_the_guest": 1}, "lowest_empty_orbital": {"eV": 4.18, "percent_on_the_guest": 0}}, "-1": {"nearest_atoms_Å": {"O": [2.73, 2.73, 2.73, 2.8, 2.8, 2.8], "La": [2.81, 2.81, 2.81, 2.82]}, "largest_move_of_a_host_atom_Å": 0.39, "the_cell's_moment_μB": 1, "moment_on_the_guest_μB": 0.0, "highest_filled_orbital": {"eV": 3.28, "percent_on_the_guest": 1}, "lowest_empty_orbital": {"eV": 4.17, "percent_on_the_guest": 0}}}}, "HSE06": {"moments_and_shares": "Hirshfeld's and Voronoi's, in our DFT code", "by_charge": {"+2": {"nearest_atoms_Å": {"O": [2.77, 2.86, 3.01, 3.08, 3.21], "La": [2.82, 2.85, 2.9]}, "largest_move_of_a_host_atom_Å": 2.71, "the_cell's_moment_μB": 0, "highest_filled_orbital": {"eV": -0.12, "percent_on_the_guest": 0}, "lowest_empty_orbital": {"eV": 5.02, "percent_on_the_guest": 4}}, "0": {"nearest_atoms_Å": {"O": [2.76, 2.76, 2.76, 2.76, 2.76, 2.76], "La": [2.77, 2.78, 2.78, 2.78]}, "largest_move_of_a_host_atom_Å": 0.2, "the_cell's_moment_μB": 0, "highest_filled_orbital": {"eV": -0.07, "percent_on_the_guest": 0}, "lowest_empty_orbital": {"eV": 5.24, "percent_on_the_guest": 0}}, "-1": {"nearest_atoms_Å": {"O": [2.74, 2.74, 2.74, 2.8, 2.8, 2.8], "La": [2.81, 2.81, 2.81, 2.82]}, "largest_move_of_a_host_atom_Å": 0.39, "the_cell's_moment_μB": 1, "moment_on_the_guest_μB": 0.01, "highest_filled_orbital": {"eV": 3.78, "percent_on_the_guest": 1}, "lowest_empty_orbital": {"eV": 5.23, "percent_on_the_guest": 0}}}}, "DD-RSH-CAM": {"moments_and_shares": "Hirshfeld's and Voronoi's, in our DFT code", "by_charge": {"+2": {"nearest_atoms_Å": {"O": [2.75, 2.84, 2.99, 3.06, 3.18], "La": [2.82, 2.85, 2.9]}, "largest_move_of_a_host_atom_Å": 2.7, "the_cell's_moment_μB": 0, "highest_filled_orbital": {"eV": -0.12, "percent_on_the_guest": 0}, "lowest_empty_orbital": {"eV": 6.32, "percent_on_the_guest": 4}}, "0": {"nearest_atoms_Å": {"O": [2.76, 2.76, 2.76, 2.76, 2.76, 2.76], "La": [2.77, 2.78, 2.78, 2.78]}, "largest_move_of_a_host_atom_Å": 0.2, "the_cell's_moment_μB": 0, "highest_filled_orbital": {"eV": -0.07, "percent_on_the_guest": 0}, "lowest_empty_orbital": {"eV": 6.54, "percent_on_the_guest": 0}}, "-1": {"nearest_atoms_Å": {"O": [2.74, 2.74, 2.74, 2.8, 2.8, 2.8], "La": [2.81, 2.81, 2.81, 2.82]}, "largest_move_of_a_host_atom_Å": 0.39, "the_cell's_moment_μB": 1, "moment_on_the_guest_μB": 0.01, "highest_filled_orbital": {"eV": 4.27, "percent_on_the_guest": 1}, "lowest_empty_orbital": {"eV": 6.53, "percent_on_the_guest": 0}}}}}, "structure": {"host": {"relaxed_in": "r²SCAN", "relaxed_by": "our DFT code", "cell": {"a": 11.379}, "sites": [["La", "8a", 0, 0, 0], ["La", "24d", 0.2789, 0, 0.25], ["O", "48e", 0.102, 0.1393, 0.6285]], "starting_structure": "a calculated one from the Materials Project"}, "defect_in_r²SCAN": {"supercell_vectors_Å": [[0.0, 0.0, -11.379], [0.0, 11.379, 0.0], [11.379, 0.0, 0.0]], "the_16_nearest_atoms_from_the_guest_by_charge_Å": {"+2": [["O", 1.9, -0.61, -1.94], ["La", 0.83, -2.53, -0.92], ["O", -1.79, 1.74, 1.38], ["La", 0.45, 1.27, 2.51], ["La", -2.53, 1.15, -0.86], ["O", -0.89, 2.75, 0.76], ["O", 2.03, 2.12, 0.85], ["O", -0.81, 2.1, -2.3], ["La", -2.28, -1.91, 1.84], ["O", -0.95, -0.53, 3.36], ["O", -0.7, -3.38, 0.81], ["La", 0.73, 3.51, -0.83], ["La", 3.5, 0.93, -0.75], ["O", -3.65, -0.27, 0.81], ["La", 0.94, 0.93, -3.62], ["O", 2.04, -0.16, 3.39]], "0": [["O", -0.36, 2.73, -0.01], ["O", 2.73, 0.0, -0.37], ["O", -2.75, 0.11, -0.01], ["O", 0.0, -0.37, 2.73], ["O", 0.11, -0.01, -2.76], ["O", -0.01, -2.76, 0.12], ["La", -1.57, 1.43, 1.79], ["La", 1.43, 1.79, -1.57], ["La", -1.61, -1.61, -1.61], ["La", 1.79, -1.58, 1.44], ["O", 0.06, 2.73, 3.05], ["O", 3.05, 0.06, 2.73], ["O", 2.73, 3.05, 0.06], ["O", -2.95, -0.34, -3.09], ["O", -3.09, -2.95, -0.34], ["O", -0.34, -3.09, -2.95]], "-1": [["O", 2.72, 0.21, 0.08], ["O", -0.23, 0.09, -2.72], ["O", -0.08, -2.72, 0.23], ["O", 0.26, 2.78, 0.09], ["O", -0.09, -0.25, 2.79], ["O", -2.79, 0.09, -0.26], ["La", -1.52, 1.85, -1.47], ["La", 1.47, 1.51, 1.85], ["La", -1.85, -1.47, 1.52], ["La", 1.63, -1.63, -1.62], ["O", 0.19, -3.02, -2.87], ["O", 2.87, -0.19, -3.02], ["O", 3.02, -2.88, -0.19], ["O", -0.15, 2.82, 3.15], ["O", -3.15, 0.15, 2.82], ["O", -2.83, 3.15, 0.15]]}}}, "notes": {"on all the methods": ["Where this defect is positive or negative, the Ar atom itself probably stays neutral, and the carriers lie mostly on the host's atoms, so those levels aren't Ar's own. It wasn't tested whether the same distortion would hold them without the Ar, and no barrier to it was calculated.", "Charges from +2 to −2 were calculated, in a supercell of 80 atoms whose images lie 11.4 Å apart. There, at one mean-value k-point, away from Γ, VASP relaxed 92 defect structures with PBEsol, and then, with r²SCAN, the best at each charge that the defect held. A relaxation stops, often at its first step in the second functional, once it is predicted to gain under 4 meV more in the first or 8 meV in the second (16 after its first step), and that gain is counted. One that runs out of steps may have up to 50 meV left. The size correction (after Kumagai and Oba) uses a static permittivity of 17.3. Of the structures in PBEsol, 60 began from random places, at charges of +2, +1, 0, −1 and −2, and 16 of these came to no usable end. Where PBEsol left other forms near the best there, the lowest few were relaxed in r²SCAN too. Last, eight in PBEsol began from the best structure of a nearby charge. That stage, with its finds carried to nearby charges, lowered the first supercell's own state by 0.23 eV at +2, 0.43 eV at +1 and 0.38 eV at −1. Afterwards the best structure was relaxed again in r²SCAN with another net moment: 2 μB at −2. Such starting structures were picked by the spins that a hybrid or a second code had found in a first pass, by close d orbitals, or by the next charge's new spin. That gave a lower state, in the first supercell by 0.17 eV at −2 (from 0 to 2 μB). After all that, one more structure was supplied, since other runs of ours suggested a lower state or a further stable charge. At +2 there was one that we had reached by relaxations, at this charge or others, from a starting structure with the guest in a host atom's place and that atom beside it. That one was relaxed in r²SCAN in the first supercell and, if it was sound there, in the larger one, which decides. That lowered r²SCAN's own state by 0.90 eV at +2. Each form that we had reached so was also tried in PBEsol at any nearby charge where it seemed promising, and only the best were supplied.", "Much of the conduction-band bottom lies on La, whose 4f levels r²SCAN misplaces, so the defect's levels are less sure than usual.", "The search didn't go past a charge of +2, at which two O are bonded to each other. Such a state can often take a further hole, so a higher charge may be stable.", "But for what was supplied, only its likeliest places and some random ones were calculated, so a lower one may have been missed.", "A guest that takes a host atom's site, and leaves that atom between the others, can count as this defect too, but the search often misses such forms. The values aren't compared with those of the two as separate defects, which may cost less.", "At a charge of +2 it has pushed one O so far that it may have taken that atom's site, and left that atom as the interstitial. The two may then cost less apart.", "Only the nearest neighbours are listed, so longer bonds may be left out.", "Every value leaves out spin–orbit coupling, which in r²SCAN hardly changes the host's gap.", "The host was relaxed with its symmetry kept. On a coarser k-mesh that both codes took, VASP's gap with the supercell's PAW files differs from our DFT code's in HSE06 by +0.018 eV (+0.4%), and in DD-RSH-CAM by −0.001 eV (+0.0%).", "DD-RSH-CAM's share of exact exchange comes from the electronic permittivity in r²SCAN, and wasn't made self-consistent. Fitted to the screening in the random-phase approximation on r²SCAN's bands, its inverse range is 1.35 Å⁻¹.", "The search can still miss a lower structure. In 91 settled defects of a random sample, twelve further random starting structures at each charge that they held lowered the least energy at some Fermi level by over 0.1 eV in 11, in r²SCAN's first supercell. The median of those falls was 0.4 eV (17% of the gap), and the largest 1.9 eV. Counting unstable charges too, 27 of 424 states fell by over 0.1 eV. This record's values include no such further random structures.", "At a charge of +2, +1 and −1, the stage with random starts replaced the search's earlier state, for a gain of under 0.5 eV. That earlier state didn't go on to any larger supercell or hybrid, where it could be the lower. ", "To scale any error here, 0.1 eV is 2% of this crystal's gap in HSE06. The tests and other runs of ours that the methods' notes cite mostly used earlier builds of the programs."], "on r²SCAN": ["Aligned by the mean electrostatic potential, HSE06's valence-band top lies 0.67 eV below r²SCAN's, and its conduction-band bottom 0.35 eV above r²SCAN's, whose gap is 3.90 eV with the supercell's settings. Unless it is said below, a deep level stays put while those edges move, so its depth changes by that edge's shift.", "With r²SCAN, VASP also relaxed the states that are stable or nearly so in a larger supercell, of 160 atoms whose images lie 16.1 Å apart, and corrected them likewise. That changed their energies by −0.01 eV at +2, −0.02 eV at +1, −0.04 eV at 0, −0.06 eV at −1 and −0.01 eV at −2. The results include those changes, while the structures and the relaxation that follows a capture are the first cell's. Any other charge takes the change of the nearest one that was repeated. Counting from the valence-band top, the first cell alone gave (+2/0) at 0.79 eV; (0/−1) at 4.48 eV.", "The level (+2/0) takes more than one electron at once (negative U), and there the charge +1 lies 0.48 eV higher.", "At a charge of 0, it has 6 O at 2.76 Å and 4 La at 2.78 Å. At a charge of −1, with one unpaired electron and 83% of the atoms' spin on four La, it has 6 O at 2.73 to 2.80 Å and 4 La at 2.81 Å. At a charge of +2, it has 5 O at 2.78 to 3.22 Å and 3 La at 2.82 to 2.91 Å, and one O atom has moved 2.7 Å away from it, and two O have formed a bond of 1.49 Å.", "At a charge of +2 the defect can capture an electron from the conduction-band bottom, which frees 3.67 eV. Its luminescence isn't settled, since with the atoms held the charge of +1 didn't stay on the defect, so these numbers are only for information. The atoms then rearrange, by 20.7 amu^½ Å in mass-weighted distance, and give 3.38 eV to phonons, so the emission peaks at 0.28 eV. Of that relaxation, 0.27 eV is the correction for the cell's size, mostly for the ions' polarisation beyond it. The motion and its forces are only those within the cell. An atom moves by 1.5 Å or more, even to the nearest copy of the final structure. Any error in HSE06's gap passes into these energies. So this capture's relaxation may include a step from one well to another, which one pair of parabolas doesn't describe, and no phonon energy, Huang–Rhys factor, barrier or width is given. This capture is at the level (+2/+1), 1.26 eV above the valence-band top and 3.67 eV below the conduction-band bottom. That isn't among the levels above, since the state at a charge of +1 misses being stable by 0.48 eV where it comes nearest. In that state, with one unpaired electron and 82% of the atoms' spin on two O, it has 3 La at 2.73 to 3.13 Å and 7 O at 2.82 to 3.23 Å, and one O atom has moved 2.3 Å away from it.", "HSE06 often makes so wide a gap too narrow, by a few tenths of an eV or, in the widest, by over 2 eV, so levels may lie further from one edge or both than is given, and one just inside the true gap may be missed. The edges' error also passes into the formation energies of charged states, and of those with a shallow or localised carrier.", "At a charge of +2, some of the holes are in a bond between the host's own O atoms. In r²SCAN the lowest such bond that we found in the perfect crystal, calculated likewise, has its own level (+2/0) 0.42 eV above the valence-band top. To move two of the defect's holes into one far away would cost 0.70 eV at +2.", "The chemical potentials rest on energies at 0 K in r²SCAN, by our DFT code, of the elements, the host and any competing phases, each relaxed within its symmetry and searched for lower magnetic states in small cells. Those phases were picked from lists of known and predicted crystals by earlier calculations and learned potentials' estimates, so one may have been missed. Unmeasured cells that seem to be only the host with a little of the guest weren't counted.", "Between the charges +2 and 0 this Ar's Bader charge changes by only 0.01 e, so the carriers that make that difference probably lie mostly on the host's atoms.", "Between the charges 0 and −1 this Ar's Bader charge changes by only 0.01 e, so the carriers that make that difference probably lie mostly on the host's atoms."], "on HSE06": ["Our DFT code then relaxed the perfect cell and eight of the defect's structures in HSE06, on the same lattice. The perfect cell's atoms moved by up to 0.01 Å, which gained 0.01 eV, and the defect's structures were given the same moves beforehand. The valence-band top and the gap of 4.94 eV are HSE06's by our DFT code for the crystal's own cell, whose atoms were relaxed likewise, but on a k-mesh and with its symmetry kept. That widened the gap by 0.02 eV.", "At each structure's end our DFT code searched for a lower electronic state, with the net spin free. The atoms were held in that search, so it can miss a state that is lower only once they have moved. At a charge of −2 the state that counts is that search's, with opposed moments and no net spin, and lies 0.08 eV below the state with two unpaired electrons from which the search began, which is part of its gain on relaxing.", "At a charge of +2 the defect was also relaxed from the structure and spin that it has in DD-RSH-CAM, which gave no clearly lower state that it holds tightly. Last, this hybrid relaxed the defect straight from each supplied structure. At +2 that gave the state that counts, whose gain on relaxing is from there.", "With r²SCAN, VASP also relaxed the states that are stable or nearly so in a larger supercell, of 160 atoms whose images lie 16.1 Å apart, and corrected them likewise. That changed their energies by −0.01 eV at +2, −0.02 eV at +1, −0.04 eV at 0, −0.06 eV at −1 and −0.01 eV at −2. HSE06 wasn't run in that cell, and its energies at those charges are given the same changes. Any other charge takes the change of the nearest one that was repeated.", "As the Fermi level rises through the gap, the defect's charge goes from +2 to 0, then −1. (+2/0) lies 0.91 eV above the valence-band top and 4.04 eV below the conduction-band bottom. It takes more than one electron at once (negative U), and there the charge +1 lies 0.73 eV higher. (0/−1) lies 4.55 eV above the valence-band top and 0.40 eV below the conduction-band bottom.", "Counting from the valence-band top, the study from r²SCAN's energies, in HSE06's gap of 4.92 eV on r²SCAN's structure, has (+2/0) at 0.77 eV; (0/−1) at 4.46 eV.", "At a charge of 0, it has 6 O at 2.76 Å and 4 La at 2.78 Å. At a charge of −1, with one unpaired electron and 79% of the atoms' spin on four La, it has 6 O at 2.74 to 2.80 Å and 4 La at 2.81 Å. At a charge of +2, it has 5 O at 2.77 to 3.21 Å and 3 La at 2.82 to 2.90 Å, and one O atom has moved 2.7 Å away from it, and two O have formed a bond of 1.46 Å.", "At a charge of −2 it can rearrange, but the best such structure that was found misses being stable by 0.43 eV where it comes nearest: it has 6 O at 2.70 Å and 6 La at 2.88 Å.", "The defect's own relaxation in HSE06 gained 0.04 eV at +2, 0.03 eV at +1, 0.02 eV at 0, 0.01 eV at −1 and 0.10 eV at −2.", "At a charge of −1 the defect can capture a hole from the valence-band top, which frees 4.55 eV. The atoms then move, by 3.5 amu^½ Å in mass-weighted distance, and give 0.95 eV to phonons, so the emission peaks at 3.60 eV. Of that relaxation, 0.21 eV is the correction for the cell's size, mostly for the ions' polarisation beyond it. The motion and its forces are only those within the cell. By the forces that set off that motion, the phonons' mean energy is 45 meV, and so the Huang–Rhys factor is 21. That makes the band 0.49 eV wide at half its height in the cold, and 0.58 eV at 300 K. The two states' parabolas cross 3.4 eV up, which is the classical barrier to capture without light. Any error in HSE06's gap passes into these energies. Stiff modes rule the phonons' mean energy, so the Huang–Rhys factor is a lower bound. This hybrid's light, as it's calculated here, wasn't checked against measurement.", "HSE06 often makes so wide a gap too narrow, by a few tenths of an eV or, in the widest, by over 2 eV, so levels may lie further from one edge or both than is given, and one just inside the true gap may be missed.", "At a charge of +2, some of the holes are in a bond between the host's own O atoms. In HSE06 the lowest such bond that we found in the perfect crystal, calculated likewise, has its own level (+2/0) 0.59 eV above the valence-band top. To move two of the defect's holes into one far away would cost 0.64 eV at +2."], "on DD-RSH-CAM": ["Our DFT code then relaxed the perfect cell and eight of the defect's structures in DD-RSH-CAM, on the same lattice. The perfect cell's atoms moved by up to 0.01 Å, which gained 0.02 eV, and the defect's structures were given the same moves beforehand. The valence-band top and the gap of 6.22 eV are DD-RSH-CAM's by our DFT code for the crystal's own cell, whose atoms were relaxed likewise, but on a k-mesh and with its symmetry kept. That widened the gap by 0.03 eV. DD-RSH-CAM's share of exact exchange falls from 100% at short range to 25% at long range, which is the inverse of the crystal's electronic permittivity, and is half way between at 0.4 Å.", "At each structure's end our DFT code searched for a lower electronic state, with the net spin free. The atoms were held in that search, so it can miss a state that is lower only once they have moved. At a charge of −2 the state that counts is that search's, with opposed moments and no net spin, and lies 0.07 eV below the state with two unpaired electrons from which the search began, which is part of its gain on relaxing.", "At a charge of +2 the defect was also relaxed from the structure and spin that it has in HSE06, which gave no clearly lower state that it holds tightly. Last, this hybrid relaxed the defect straight from each supplied structure. At +2 that gave the state that counts, whose gain on relaxing is from there.", "With r²SCAN, VASP also relaxed the states that are stable or nearly so in a larger supercell, of 160 atoms whose images lie 16.1 Å apart, and corrected them likewise. That changed their energies by −0.01 eV at +2, −0.02 eV at +1, −0.04 eV at 0, −0.06 eV at −1 and −0.01 eV at −2. DD-RSH-CAM wasn't run in that cell, and its energies at those charges are given the same changes. Any other charge takes the change of the nearest one that was repeated.", "As the Fermi level rises through the gap, the defect's charge goes from +2 to 0, then −1. (+2/0) lies 1.90 eV above the valence-band top and 4.32 eV below the conduction-band bottom. It takes more than one electron at once (negative U), and there the charge +1 lies 0.59 eV higher. (0/−1) lies 5.45 eV above the valence-band top and 0.76 eV below the conduction-band bottom.", "Counting from the valence-band top, the study from r²SCAN's energies, in HSE06's gap of 4.9 eV, has (+2/0) at 0.77 eV; (0/−1) at 4.46 eV. That puts (+2/0) 4.15 eV and (0/−1) 0.46 eV below HSE06's conduction-band bottom.", "At a charge of 0, it has 6 O at 2.76 Å and 4 La at 2.78 Å. At a charge of −1, with one unpaired electron and 79% of the atoms' spin on four La, it has 6 O at 2.74 to 2.80 Å and 4 La at 2.81 Å. At a charge of +2, it has 5 O at 2.75 to 3.18 Å and 3 La at 2.82 to 2.90 Å, and one O atom has moved 2.7 Å away from it, and two O have formed a bond of 1.43 Å.", "At a charge of −2 it can rearrange, but the best such structure that was found misses being stable by 0.11 eV where it comes nearest: it has 6 O at 2.69 Å and 6 La at 2.89 Å.", "The defect's own relaxation in DD-RSH-CAM gained 0.10 eV at +2, 0.12 eV at +1, 0.02 eV at 0, 0.01 eV at −1 and 0.10 eV at −2.", "At a charge of −1 the defect can capture a hole from the valence-band top, which frees 5.45 eV. The atoms then move, by 3.4 amu^½ Å in mass-weighted distance, and give 1.00 eV to phonons, so the emission peaks at 4.45 eV. Of that relaxation, 0.21 eV is the correction for the cell's size, mostly for the ions' polarisation beyond it. The motion and its forces are only those within the cell. By the forces that set off that motion, the phonons' mean energy is 47 meV, and so the Huang–Rhys factor is 21. That makes the band 0.51 eV wide at half its height in the cold, and 0.60 eV at 300 K. The two states' parabolas cross 5.0 eV up, which is the classical barrier to capture without light. Any error in DD-RSH-CAM's gap passes into these energies. Stiff modes rule the phonons' mean energy, so the Huang–Rhys factor is a lower bound. This hybrid's light, as it's calculated here, wasn't checked against measurement.", "In our tests on oxides of Zn, Cd or main-group metals, DD-RSH-CAM's gap was usually wider than the measured one, in nine of them by 0.7 eV on average. So this gap may be too wide, and levels may lie nearer one edge or both than is given.", "At a charge of +2, some of the holes are in a bond between the host's own O atoms. In DD-RSH-CAM the lowest such bond that we found in the perfect crystal, calculated likewise, has its own level (+2/0) 1.57 eV above the valence-band top. To move two of the defect's holes into one far away would cost 0.67 eV at +2."]}, "run_times": ["HSE06 single point, with a search for lower states, in our DFT code (80 atoms): 20 s on one H100.", "HSE06 relaxation, with a search for lower states, in our DFT code, 2 runs (80 to 81 atoms): 20 to 21 s each on one H100.", "HSE06 band edges of the host in our DFT code (40 atoms): 65 s on 16 vCPUs (Intel Xeon).", "HSE06 relaxation of the host's own cell in our DFT code (40 atoms): 213 s on 8 vCPUs (Intel Xeon).", "HSE06 band edges of the host in our DFT code (40 atoms): 107 s on 8 vCPUs (AMD EPYC).", "HSE06 relaxation, with a search for lower states, in our DFT code, 8 runs (81 atoms): 868 to 7,474 s each on 8 vCPUs (AMD EPYC, Intel Xeon).", "DD-RSH-CAM single point, with a search for lower states, in our DFT code (80 atoms): 868 s on 8 vCPUs (AMD EPYC).", "DD-RSH-CAM relaxation, with a search for lower states, in our DFT code, 8 runs (80 to 81 atoms): 792 to 20,122 s each on 8 vCPUs (AMD EPYC, Intel Xeon).", "DD-RSH-CAM band edges of the host in our DFT code (40 atoms): 56 s on 16 vCPUs (AMD EPYC).", "DD-RSH-CAM relaxation of the host's own cell in our DFT code (40 atoms): 200 s on 8 vCPUs (AMD EPYC).", "DD-RSH-CAM band edges of the host in our DFT code (40 atoms): 292 s on 8 vCPUs (Intel Xeon).", "HSE06 single point, with a search for lower states, in our DFT code (81 atoms): 183 s on 8 vCPUs (AMD EPYC).", "DD-RSH-CAM relaxation, with a search for lower states, in our DFT code, 2 runs (81 atoms): 29 to 37 s each on one H100.", "DD-RSH-CAM single point, with a search for lower states, in our DFT code (81 atoms): 14 s on one H100.", "HSE06 single point of a reference in our DFT code (1 atoms): 6 s on 8 vCPUs (AMD EPYC).", "r²SCAN single point, with a search for lower states, in our DFT code, 4 runs (80 to 81 atoms): 76 to 236 s each on 8 vCPUs (AMD EPYC, AMD EPYC 9755).", "r²SCAN single point of a reference in our DFT code (1 atoms): 6 s on 8 vCPUs (Intel Xeon)."]}